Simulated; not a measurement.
{"formula": "TlBa2SbO6", "space_group": "Fm-3m", "property": "band gap under pressure", "method": {"name": "r²SCAN, from cells of slightly less and more volume with the shape and atoms relaxed, at 0 K", "program": "dft", "known_error": "In our tests of r²SCAN on nine mostly stiff crystals without moments, the gap's dE/d ln V was on average 1.0 eV from the measured one and its dE/dP 7 meV per GPa, though a soft crystal's error per GPa can be many times that."}, "notes": ["The slopes leave out spin–orbit coupling, which can change them."], "caution": "The crystal's structure or ground state is in some doubt; see the notes after the results.", "values": {"gap_slope_with_pressure_meV_per_GPa": 84.6, "gap_slope_with_log_volume_eV": -11.3, "least_direct_gap_slope_with_log_volume_eV": -11.3, "hydrostatic_bulk_modulus_GPa": 133}, "structure": {"cell": {"a": 8.42}, "sites": [["Tl", "4a", 0, 0, 0], ["Ba", "8c", 0.25, 0.25, 0.25], ["Sb", "4b", 0.5, 0.5, 0.5], ["O", "24e", 0.2642, 0, 0]], "relaxed_in": "r²SCAN", "starting_structure": "a calculated one from the Open Quantum Materials Database"}, "ground_state": {"method": "r²SCAN", "program": "dft", "energy_above_hull_meV_per_atom": 5, "band_gap_eV": 0.21, "band_gap_with_spin_orbit_eV": 0.23, "magnetic_order": "none"}, "notes_on_the_results": {"notes": ["With 1% less and more volume (steps of 0.01 in ln V), and the shape and atoms relaxed, the pressure changes by +1.38 and −1.29 GPa, which is a bulk modulus of 133 GPa.", "The r²SCAN gap changes by +114 meV when squeezed and by −111 meV when stretched, so dE/d ln V is −11.29 eV and dE/dP is 84.6 meV per GPa.", "The gap stays direct, so the least direct gap has nearly the same slope.", "The remaining notes are on the crystal's structure and ground state.", "The crystal lies 5 meV per atom above another structure of this formula, one built by analogy with a form of Ba₂LaSbO₆, in space group R-3.", "In r²SCAN, a gap as narrow as this crystal's is often half the real one, or less."]}, "run_times": {"this_property": ["r²SCAN relaxation in a fixed cell, 3 runs (10 atoms, 7×7×7 k-mesh): from 11 s (2 steps) to 18 s (3 steps) on 4 vCPUs (AMD EPYC), summing to 41 s.", "r²SCAN single point with band energies, 3 runs (10 atoms): from 16 s (6×6×6 k-mesh, bands at 47 k-points) to 18 s (7×7×7 k-mesh, bands at 68 k-points) on 4 vCPUs (AMD EPYC), summing to 50 s.", "Together these used 6.1 vCPU-minutes."]}}